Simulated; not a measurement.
{"formula": "AlVTe2O8", "space_group": "P2_1/c", "property": "the gap, split-off energies, and Rashba and valley splittings of an insulator", "method": {"name": "a study of the band edges with spin–orbit coupling, starting from the crystal as relaxed in r²SCAN+rVV10", "program": "dft", "settings": {"functional": "r2SCAN"}, "run_in": "r²SCAN with spin–orbit coupling", "as_run": ["The DFT code calculated the crystal again in r²SCAN with spin–orbit coupling, self-consistently and with no atom moved."], "in_general": "The DFT code finds the band edges self-consistently with spin–orbit coupling, on the ground state's structure. A Rashba or other linear coefficient is half the slope at which the spins' branches part, from where time reversal joins them. In r²SCAN, split-off energies lie typically 5% under the measurements in Carrier and Wei (arXiv:cond-mat/0403409). One giant Rashba splitting matches Sakano's photoemission (arXiv:1205.3005). The gaps are too narrow. The DFT code gives the levels and spins. Our own scripts take their differences and slopes, and take the crystal field out of a split-off energy by Hopfield's model."}, "notes": ["The DFT code calculated the crystal again in r²SCAN with spin–orbit coupling, self-consistently and with no atom moved.", "The crystal has an inversion, which with time reversal keeps every level twofold, so no band's spins are split."], "structure": {"cell": {"a": 7.846, "b": 4.8, "c": 17.574, "beta": 113.23}, "sites": [["Al", "4e", 0.011, 0.2498, 0.1758], ["V", "4e", 0.2766, 0.2272, 0.4288], ["Te", "4e", 0.205, 0.6723, 0.0675], ["Te", "4e", 0.3339, 0.7373, 0.7796], ["O", "4e", 0.0332, 0.0798, 0.5796], ["O", "4e", 0.0989, 0.0449, 0.9008], ["O", "4e", 0.0991, 0.5689, 0.2501], ["O", "4e", 0.2226, 0.5675, 0.8624], ["O", "4e", 0.2342, 0.0769, 0.2148], ["O", "4e", 0.3335, 0.1094, 0.5336], ["O", "4e", 0.3738, 0.6116, 0.1795], ["O", "4e", 0.4522, 0.1234, 0.9196]], "relaxed_in": "r²SCAN+rVV10", "starting_structure": "a measured one from the Crystallography Open Database"}, "values": {"band_gap_with_spin–orbit_coupling_in_r²SCAN_in_eV": 2.94, "split-off_energy_of_the_valence_edge_in_r²SCAN_in_eV": null, "spin_splitting_at_the_valence_edge_in_r²SCAN_in_meV": 0, "linear_coefficient_of_the_valence_edge's_spin_splitting_in_r²SCAN_in_eV_Å": 0, "share_of_Rashba's_pattern_in_the_valence_edge's_spins_in_r²SCAN_in_%": 0, "share_of_the_valence_edge's_spins_on_one_axis_in_r²SCAN_in_%": null, "overall_share_of_the_valence_edge's_spins_on_one_axis_in_r²SCAN_in_%": null, "split-off_energy_of_the_conduction_edge_in_r²SCAN_in_eV": null, "spin_splitting_at_the_conduction_edge_in_r²SCAN_in_meV": 0, "linear_coefficient_of_the_conduction_edge's_spin_splitting_in_r²SCAN_in_eV_Å": 0, "share_of_Rashba's_pattern_in_the_conduction_edge's_spins_in_r²SCAN_in_%": 0, "share_of_the_conduction_edge's_spins_on_one_axis_in_r²SCAN_in_%": null, "overall_share_of_the_conduction_edge's_spins_on_one_axis_in_r²SCAN_in_%": null, "valley_splitting_of_the_valence_edge_in_r²SCAN_in_meV": 0}, "notes_on_the_results": {"notes": ["Band gap with the coupling: 2.94 eV, indirect, from a point near k = (0, 0.29, 0) to the zone-boundary point k = (0.5, 0, 0), against 2.94 eV without it. At the conduction edge's k-point the direct gap is only 55 meV wider. Here k is in the reciprocal axes of the conventional cell.", "Without the coupling, neither edge is a threefold level that lies clear of the other bands, so no split-off energy is given."]}, "run_times": {"this_calculation": ["r²SCAN single point, 2 runs (48 atoms): 13 s (18 k-points) and 27 s (70 k-points) on 16 vCPUs (AMD EPYC).", "r²SCAN single point with band energies, 3 runs (48 atoms, 18 k-points): from 24 s (bands at 33 k-points) to 38 s (bands at 53 k-points) on 16 vCPUs (AMD EPYC), summing to 87 s.", "r²SCAN+SOC single point with band energies (48 atoms, 18 k-points, with a search for the band edges over many further k-points): 73 s on 16 vCPUs (AMD EPYC).", "Together these used 53 vCPU-minutes."]}}